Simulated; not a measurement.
{"formula": "Ba2LaZn2TaO8", "space_group": "P4/mmm", "property": "elastic stiffness", "method": {"name": "r²SCAN, from the stresses under strains of about 1% with the atoms relaxed, at 0 K", "program": "dft", "known_error": "In our tests of r²SCAN on semiconductors and insulators without moments, the bulk modulus was typically 6% from the measured one (167 crystals), and the shear modulus 4%, mostly too high (57). The strained cells have tetrahedra with Blöchl's correction."}, "notes": ["The constants are the independent ones, in Voigt's notation, with x along a and y in the plane of a and b.", "The first three moduli are a polycrystal's, as Hill's means of Reuss's and Voigt's bounds, and they give the sound speeds and the Debye temperature. The hydrostatic bulk modulus is a single crystal's, in the limit of zero pressure. The minimum conductivity is Cahill's estimate of what vibrations alone would carry in the same solid fully disordered, at high temperature, and isn't the crystal's.", "An elastically stable crystal can still have unstable vibrations.", "The values leave out spin–orbit coupling.", "The remaining notes are on the crystal's structure and ground state.", "The gap of an oxide of Zn, Cd, In or tetravalent Sn in r²SCAN is often half the real one."], "structure": {"cell": {"a": 4.037, "c": 11.829}, "sites": [["Ba", "2g", 0, 0, 0.3032], ["La", "1a", 0, 0, 0], ["Zn", "2h", 0.5, 0.5, 0.1579], ["Ta", "1d", 0.5, 0.5, 0.5], ["O", "2e", 0, 0.5, 0.5], ["O", "2h", 0.5, 0.5, 0.3351], ["O", "4i", 0, 0.5, 0.1316]], "relaxed_in": "r²SCAN", "starting_structure": "a calculated one from the Open Quantum Materials Database"}, "values": {"bulk_modulus_GPa": 148, "shear_modulus_GPa": 78.1, "young_modulus_GPa": 199, "poisson_ratio": 0.28, "elastically_stable": true, "elastic_constants_GPa": {"C11": 285, "C12": 131, "C13": 75.9, "C33": 224, "C44": 61.4, "C66": 109}, "density_g_per_cm3": 7.35, "hydrostatic_bulk_modulus_GPa": 146, "bulk_modulus_bounds_GPa": [146, 151], "shear_modulus_bounds_GPa": [75.9, 80.4], "universal_anisotropy_index": 0.33, "bulk_over_shear_modulus": 1.9, "young_moduli_along_x_y_z_GPa": [216, 216, 196], "linear_compressibilities_along_x_y_z_per_TPa": [1.81, 1.81, 3.24], "longitudinal_sound_speed_km_per_s": 5.86, "transverse_sound_speed_km_per_s": 3.26, "mean_sound_speed_km_per_s": 3.63, "debye_temperature_K": 451, "minimum_lattice_thermal_conductivity_W_per_m_K": 1.2}, "ground_state": {"method": "r²SCAN", "program": "dft", "energy_above_hull_meV_per_atom": 30, "magnetic_order": "none"}, "run_times": {"this_property": ["r²SCAN relaxation in a fixed cell for the elastic constants, 4 runs (14 atoms, 1,734 k-points): from 34 s to 61 s (both of those: 6 steps) on 16 vCPUs (AMD EPYC), summing to 3.0 min."]}}